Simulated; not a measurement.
{"formula": "BaTi4O9", "space_group": "Pmmn", "property": "thermal expansion", "method": {"name": "the quasi-harmonic approximation to first order (Grüneisen's relation), by finite displacements in r²SCAN", "program": "The DFT code for the forces and stresses, with our own scripts for the phonons and their sums", "known_error": "In our test of r²SCAN on 31 insulators without moments, mostly simple and all bonded in three dimensions, the mean coefficient near 300 K was typically 9% from the measured one, and nine in ten were within 20%, while the seven whose axes were compared, all uniaxial, were typically 1 × 10⁻⁶/K off along an axis and 4 at worst, which a crystal that expands more may exceed."}, "notes": ["The phonons are frozen waves at 4 special wavevectors, in supercells of up to 56 atoms, with the crystal pulled and pushed by up to 0.8%.", "The modes and the stiffness are kept as at 0 K, so above 300 K a real crystal's coefficient usually rises further than these do.", "The full quasi-harmonic approximation, which lets the crystal soften as it swells, tends to overshoot in insulators. Here the full approximation takes each frequency as a straight line in the strain. In our test on seven cubic crystals, a fifth to a third of its rise over the first-order value came from that simplification.", "The listed modes are at the volume of 0 K, and their Grüneisen parameters are for pressure from all sides. A single mode's is less sure than a group's, above all at a low frequency.", "Left out are defects, melting and other changes of phase, and any anharmonicity beyond the modes' shift with strain.", "A mean coefficient is over the directions, and at one temperature unless a range is named. The bulk moduli are Reuss's bound. Those at 0 and 300 K are the static lattice's at those temperatures' volumes, so they have only the softening that comes from swelling. The modes are grouped by frequency, and their Grüneisen parameters are weighted by heat capacity. Those, the thermal pressures and any compliances are at the volume of 0 K with zero-point motion, and the mean coefficient is the thermal pressure over three times the modulus there.", "Wavevectors q are in the reciprocal axes of the conventional cell.", "The remaining notes are on the crystal's structure and ground state.", "In a wide-gap oxide of Ti, V, Nb, Ta, Mo or W, the gap in r²SCAN is typically 0 to 15% below the measured edge of absorption, by our tests."], "caution": "Some of these results are doubtful; see the notes after them.", "values": {"mean_linear_expansion_at_300_K_1e-6_per_K": 8.1, "expansion_by_axis_at_300_K_1e-6_per_K": {"a": 12.6, "b": 6.8, "c": 5.0}, "thermal_pressure_by_axis_at_300_K_MPa_per_K": {"a": 4.9, "b": 3.5, "c": 3.1}, "compliances_at_0_K_per_TPa": {"S11": 4.77, "S22": 5.63, "S33": 5.42, "S12": -1.85, "S13": -1.46, "S23": -1.24}, "mean_linear_expansion_by_temperature_1e-6_per_K": {"100 K": 4.4, "200 K": 6.8, "300 K": 8.1, "400 K": 8.9, "500 K": 9.3, "700 K": 9.7, "1000 K": 9.9, "1300 K": null}, "mean_linear_expansion_from_300_to_1000_K_1e-6_per_K": 9.4, "fully_quasi_harmonic_expansion_at_300_K_1e-6_per_K": 8.7, "mean_gruneisen_parameter_at_300_K": 1.45, "mean_frequency_by_third_of_the_modes_cm-1": {"lowest": 144, "middle": 331, "highest": 614}, "gruneisen_parameter_by_third_of_the_modes": {"lowest": 1.8, "middle": 1.2, "highest": 1.1}, "part_of_mean_expansion_by_third_of_the_modes_1e-6_per_K": {"lowest": 4.3, "middle": 2.4, "highest": 1.4}, "thermal_pressure_at_300_K_MPa_per_K": 3.6, "zero_point_swelling_percent_of_volume": 0.67, "volume_at_300_K_Å3_per_atom": 12.6, "density_at_300_K_g_per_cm3": 4.45, "static_bulk_modulus_GPa": 152, "bulk_modulus_at_0_K_GPa": 149, "bulk_modulus_at_300_K_GPa": 146, "heat_capacity_at_constant_pressure_at_300_K_J_per_K_mol_atoms": 19.2, "specific_heat_at_300_K_J_per_g_K": 0.568, "calculated_wavevectors": [{"at": "q = (0, 1/2, 0)", "percent_of_zone": 25.0, "modes_as_cm-1_and_gruneisen_parameter": [[32, 2.5], [32, 2.5], [34, 1.8], [34, 1.8], [58, 6.1], [58, 6.1], [62, 4.7], [62, 4.7], [70, 1.7], [70, 1.7], [106, 1.0], [106, 1.0], [107, 3.7], [107, 3.7], [114, 1.8], [114, 1.8], [134, 4.4], [134, 4.4], [184, 0.52], [184, 0.52], [195, 1.24], [195, 1.24], [214, -0.32], [214, -0.32], [220, 0.82], [220, 0.82], [237, 1.13], [237, 1.13], [250, 0.28], [250, 0.28], [259, 0.45], [259, 0.45], [262, -0.34], [262, -0.34], [264, 1.01], [264, 1.01], [264, 1.87], [264, 1.87], [268, 0.37], [268, 0.37], [278, 2.96], [278, 2.96], [299, 1.36], [299, 1.36], [312, 0.53], [312, 0.53], [323, 1.63], [323, 1.63], [342, 0.72], [342, 0.72], [364, 1.45], [364, 1.45], [415, 1.42], [415, 1.42], [430, 2.82], [430, 2.82], [434, 1.04], [434, 1.04], [446, 2.86], [446, 2.86], [455, 0.92], [455, 0.92], [497, 0.74], [497, 0.74], [526, 1.03], [526, 1.03], [566, 0.69], [566, 0.69], [571, 1.57], [571, 1.57], [575, 0.87], [575, 0.87], [596, 0.6], [596, 0.6], [626, 1.54], [626, 1.54], [627, 0.79], [627, 0.79], [828, 1.01], [828, 1.01], [846, 1.1], [846, 1.1], [875, 1.03], [875, 1.03]]}, {"at": "q = (0, 1/2, 1/2)", "percent_of_zone": 25.0, "modes_as_cm-1_and_gruneisen_parameter": [[48, 6.5], [48, 6.5], [54, 2.6], [54, 2.6], [62, 4.2], [62, 4.2], [84, 2.6], [84, 2.6], [85, 2.9], [85, 2.9], [113, 1.9], [113, 1.9], [155, 0.4], [155, 0.4], [169, 2.8], [169, 2.8], [172, 1.79], [172, 1.79], [179, 2.33], [179, 2.33], [189, 0.86], [189, 0.86], [193, 0.11], [193, 0.11], [210, 0.07], [210, 0.07], [214, 1.62], [214, 1.62], [227, 0.68], [227, 0.68], [229, 0.17], [229, 0.17], [245, 1.04], [245, 1.04], [265, 1.27], [265, 1.27], [284, 1.21], [284, 1.21], [292, 0.12], [292, 0.12], [295, 0.07], [295, 0.07], [295, 0.96], [295, 0.96], [302, 1.67], [302, 1.67], [344, 1.22], [344, 1.22], [374, 0.91], [374, 0.91], [380, 1.09], [380, 1.09], [418, 1.45], [418, 1.45], [424, 2.93], [424, 2.93], [436, 0.84], [436, 0.84], [448, 2.84], [448, 2.84], [471, 0.65], [471, 0.65], [487, 1.14], [487, 1.14], [513, 0.83], [513, 0.83], [529, 0.84], [529, 0.84], [576, 1.55], [576, 1.55], [586, 1.31], [586, 1.31], [607, 0.82], [607, 0.82], [623, 1.55], [623, 1.55], [702, 0.77], [702, 0.77], [726, 0.96], [726, 0.96], [844, 1.08], [844, 1.08], [939, 1.13], [939, 1.13]]}, {"at": "q = (1/2, 1/2, 0)", "percent_of_zone": 25.0, "modes_as_cm-1_and_gruneisen_parameter": [[46, 9.4], [46, 9.4], [54, 3.7], [54, 3.7], [110, 1.7], [110, 1.7], [130, -0.1], [130, -0.1], [133, 0.6], [133, 0.6], [139, -1.4], [139, -1.4], [149, -1.4], [149, -1.4], [162, 0.5], [162, 0.5], [180, -0.3], [180, -0.3], [186, 0.83], [186, 0.83], [204, 1.83], [204, 1.83], [207, 0.56], [207, 0.56], [227, 0.64], [227, 0.64], [249, 1.73], [249, 1.73], [269, 0.55], [269, 0.55], [269, 1.09], [269, 1.09], [279, 2.71], [279, 2.71], [292, 2.54], [292, 2.54], [320, 1.38], [320, 1.38], [329, 1.02], [329, 1.02], [357, 1.65], [357, 1.65], [360, 1.77], [360, 1.77], [380, 0.97], [380, 0.97], [388, 0.86], [388, 0.86], [389, 0.99], [389, 0.99], [401, 0.88], [401, 0.88], [422, 0.91], [422, 0.91], [438, 0.76], [438, 0.76], [464, 0.76], [464, 0.76], [485, 0.63], [485, 0.63], [485, 0.96], [485, 0.96], [516, 0.93], [516, 0.93], [530, 0.94], [530, 0.94], [533, 1.12], [533, 1.12], [559, 1.04], [559, 1.04], [583, 2.27], [583, 2.27], [646, 1.26], [646, 1.26], [647, 1.21], [647, 1.21], [757, 1.15], [757, 1.15], [778, 1.07], [778, 1.07], [846, 1.11], [846, 1.11], [859, 1.15], [859, 1.15]]}, {"at": "q = (1/2, 1/2, 1/2)", "percent_of_zone": 25.0, "modes_as_cm-1_and_gruneisen_parameter": [[41, 11.0], [41, 11.0], [55, 4.2], [55, 4.2], [106, 1.7], [106, 1.7], [126, -2.4], [126, -2.4], [131, -1.9], [131, -1.9], [143, 2.0], [143, 2.0], [150, 1.4], [150, 1.4], [178, 1.05], [178, 1.05], [191, 0.3], [191, 0.3], [211, 0.84], [211, 0.84], [222, 1.87], [222, 1.87], [222, 0.26], [222, 0.26], [226, 1.19], [226, 1.19], [228, 1.39], [228, 1.39], [238, -0.07], [238, -0.07], [277, 0.98], [277, 0.98], [306, 1.69], [306, 1.69], [311, 1.4], [311, 1.4], [348, 1.33], [348, 1.33], [349, 1.46], [349, 1.46], [359, 0.64], [359, 0.64], [361, 0.88], [361, 0.88], [364, 1.43], [364, 1.43], [369, 1.25], [369, 1.25], [377, 1.4], [377, 1.4], [411, 1.03], [411, 1.03], [437, 0.8], [437, 0.8], [457, 0.83], [457, 0.83], [464, 0.63], [464, 0.63], [473, 0.69], [473, 0.69], [506, 1.05], [506, 1.05], [507, 1.01], [507, 1.01], [530, 1.16], [530, 1.16], [541, 1.11], [541, 1.11], [565, 1.1], [565, 1.1], [579, 2.29], [579, 2.29], [643, 1.32], [643, 1.32], [644, 1.34], [644, 1.34], [761, 0.98], [761, 0.98], [771, 0.95], [771, 0.95], [856, 1.21], [856, 1.21], [873, 1.21], [873, 1.21]]}]}, "measured": ["Measured: density 4.55 g/cm³ (298 K).", "Measured: density 4.522 g/cm³ (orthorhombic, calculated from X-ray cell).", "Measured: linear thermal expansion coefficient 8.3 10⁻⁶/K.", "Measured: linear thermal expansion coefficient 8.7 10⁻⁶/K (300 to 1000 K).", "Measured: linear thermal expansion coefficient 9.5 10⁻⁶/K (commercial dielectric resonator ceramic).", "Measured: linear thermal expansion coefficient 9.1 10⁻⁶/K (ceramic).", "Measured: linear thermal expansion coefficient 9.4 10⁻⁶/K (ceramic, 298 K)."], "structure": {"origin_choice": 2, "cell": {"a": 3.786, "b": 14.571, "c": 6.323}, "sites": [["Ba", "2a", 0.25, 0.25, 0.2118], ["Ti", "4e", 0.25, 0.538, 0.695], ["Ti", "4e", 0.25, 0.6284, 0.248], ["O", "2b", 0.25, 0.75, 0.1604], ["O", "4e", 0.25, 0.0104, 0.3485], ["O", "4e", 0.25, 0.0994, 0.7593], ["O", "4e", 0.25, 0.5956, 0.938], ["O", "4e", 0.25, 0.6511, 0.5431]], "relaxed_in": "r²SCAN", "starting_structure": "a calculated one from the Materials Project"}, "ground_state": {"method": "r²SCAN", "program": "dft", "energy_above_hull_meV_per_atom": 9, "magnetic_order": "none"}, "notes_on_the_results": {"notes": ["As a check, a set that samples the zone more coarsely (2 special wavevectors, in supercells of up to 56 atoms) gives a mean coefficient of 8.1 × 10⁻⁶/K and a mean Grüneisen parameter of 1.45, both at 300 K. Along an axis the two sets' coefficients differ by up to 1.1 × 10⁻⁶/K. Both sets were chosen from the lattice alone, since none of the learned potentials could guide the choice.", "By 1300 K its length along an axis has changed by over 1.7%, beyond which this first-order theory isn't trusted. At face value, and if the crystal stays solid, its mean coefficient is 10.0 × 10⁻⁶/K at 1300 K, which isn't counted as a result.", "In the coarser set of wavevectors, the Grüneisen parameters of the groups of modes differ by up to 0.05, and their mean frequencies by up to 2%.", "Modes with a negative Grüneisen parameter cancel 4% of what the rest adds to the mean coefficient. In the coarser set that share is 4%.", "In DFT the crystal has no imaginary mode at the wavevectors that were calculated for these numbers, at the volume that it has at rest. But in the learned potentials PET-OMAD, PET-MAD and PET-OMat, which relax the structure in place of DFT, the crystal has imaginary modes of 40i, 43i and 41i cm⁻¹ at rest or under a slight strain. None of the distortions that DFT tried, which a separate search in learned potentials chose and which were frozen in with nothing relaxed, lowers its energy by as much as 0.3 meV per atom. If it has a very soft mode after all, so few wavevectors miss what that adds.", "A separate calculation of its harmonic spectrum, by frozen waves, found no imaginary mode at its own wavevectors."]}, "run_times": {"this_property": ["The learned potential PET-OMAD, relaxation, and quasi-harmonic phonons in supercells (28-atom unit cell): 15 min on 4 vCPUs (AMD EPYC).", "The learned potential PET-MAD, relaxation, and quasi-harmonic phonons in supercells (28-atom unit cell): 21 min on 4 vCPUs (AMD EPYC).", "The learned potential PET-OMat, relaxation, and quasi-harmonic phonons in supercells (28-atom unit cell): 15 min on 4 vCPUs (AMD EPYC).", "The learned potential PET-MAD, search for soft phonons and shears in small supercells, with nothing relaxed (28-atom unit cell, 8 irreducible q-points): 1.9 min on 4 vCPUs (AMD EPYC).", "The learned potential PET-OMat, search for soft phonons and shears in small supercells, with nothing relaxed (28-atom unit cell, 8 irreducible q-points): 87 s on 4 vCPUs (AMD EPYC).", "r²SCAN single point, 49 runs (28 atoms): from 17 s to 77 s (both of those: 80 k-points) on 4 vCPUs, summing to 26 min.", "r²SCAN single point, 300 runs (56 atoms): from 29 s (24 k-points) to 69 s (32 k-points) on 16 vCPUs (AMD EPYC), summing to 3.4 h.", "Together these used 59 vCPU-hours."]}}